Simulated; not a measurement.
{"formula": "Ca3La2PuN6", "space_group": "C2/m", "property": "refractive index and optical absorption", "method": {"name": "r²SCAN by independent particles, moved to HSE06's gap, without excitons, local fields, phonons or spin–orbit coupling", "program": "dft", "known_error": "We have no test on magnets, and in our tests on 54 other crystals with direct gaps over 1.2 eV, it missed the refractive index measured below the gap by 3% on average."}, "notes": ["Spin–orbit coupling, which is left out, splits a partly filled f shell, and may change the gap and this spectrum markedly.", "The onsets share the error of HSE06's gap. We have no test on such magnets, and in our tests on four magnetic dioxides of actinides HSE06 missed the measured gap by 0.3 eV on average.", "The remaining notes are on the crystal's structure and ground state.", "A partly filled 5f shell has several states in r²SCAN, and a calculation can end in one that is up to 0.1 eV per atom above the lowest, with another gap and another ranking of the magnetic orders.", "r²SCAN puts the filled 5f levels of plutonium too high and the empty ones too low, so the real gap may be much wider than r²SCAN's.", "r²SCAN can choose the wrong magnetic order, or give one to a crystal that really has none."], "caution": "Some of these results are doubtful; see the notes after them.", "values": {"refractive_index_at_long_wavelengths": 2.71, "electronic_permittivity": 7.36, "refractive_index_at_589_nm": 3.2, "refractive_index_at_589_nm_by_polarisation": {"nearly perpendicular to the ab plane": 2.88, "at 7° from a": 3.3, "along b": 3.43}, "birefringence_at_long_wavelengths": 0.22, "birefringence_at_589_nm": 0.544, "abbe_number": null, "onset_of_direct_absorption_at_1_per_μm_eV": 1.68, "onset_above_band_gap_eV": 0.02, "onset_of_direct_absorption_at_10_per_μm_eV": 2.37, "direct_absorption_at_589_nm_per_μm": 7.9, "efficiency_of_an_ideal_solar_cell_0.5_μm_thick_by_direct_absorption_percent": 28.0}, "structure": {"cell": {"a": 6.247, "b": 10.842, "c": 6.082, "beta": 110.09}, "sites": [["Ca", "2a", 0, 0, 0], ["Ca", "4g", 0, 0.3361, 0], ["La", "4h", 0, 0.1707, 0.5], ["Pu", "2d", 0, 0.5, 0.5], ["N", "4i", 0.2951, 0, 0.7076], ["N", "8j", 0.2292, 0.3485, 0.7332]], "relaxed_in": "r²SCAN", "starting_structure": "a calculated one from the Alexandria database"}, "ground_state": {"method": "r²SCAN", "program": "dft", "energy_above_hull_meV_per_atom": 40, "magnetic_order": "antiferromagnetic"}, "notes_on_the_results": {"notes": ["Every transition is moved up by 0.93 eV, which makes the least direct gap 1.68 eV, as in HSE06. That is also its band gap, to within 0.02 eV.", "The transition across r²SCAN's least direct gap is forbidden or nearly so: its Kane energy 2|p|²/m is under 0.01 eV. The first transition at that point whose mean Kane energy is 1 eV or more lies 2.83 eV higher.", "Some polarisation reaches 1 per μm at 1.68 eV, and at 2.29 eV all of them do, a spread of 0.61 eV. The first polarisation lies at 6° from a and the last along c, 76° apart.", "Up to 9 eV, the mean ε₂, smoothed by 0.1 eV, has peaks of 1.5 at 1.8 eV and 6.6 at 4.6 eV.", "Light of 589 nm lies above the direct gap, so the index there is the real part of a complex one, which we haven't tested and which can change fast with the wavelength. The mean index rises by 0.0797 from 656 to 486 nm, for an Abbe number of 27.4, which doesn't count, since the crystal absorbs at or near those wavelengths.", "Sunlight (AM1.5G) offers 23.5 mA/cm² above the band gap of 1.67 eV, of which a film 500 nm thick on a mirror, with no reflection at its front, absorbs 22.3. With only the radiative loss of a perfect absorber with that gap, a film's efficiency would be 28.0%. That is as uncertain as the absorption near the edge.", "The shift exceeds the gap that it corrects, so the strength of the absorption near the edge is uncertain. Where that absorption is strong, the index is uncertain too, even at long wavelengths. In a magnet one shift for all transitions is crude, and those within an ion's own shell, which colour many such crystals, are missing. With Pu, spin–orbit coupling could lower the edge by anything from almost nothing to about 1.2 eV, and no value from this spectrum is corrected for that. If p, d or f levels of Pu form a band edge, spin–orbit coupling mixes them, which can brighten a weak or forbidden transition, though not one that parity forbids, and can shrink the spread between polarisations. r²SCAN misplaces the f levels of La and Pu, so the transitions from or to them are unreliable.", "The remaining notes are on the crystal's structure and ground state.", "The ground state's moments on plutonium are the spins alone, without the orbital moments that spin–orbit coupling brings. The real moments on plutonium, and their order, may be quite different, or they may vanish."]}, "run_times": {"this_property": ["HSE06 single point with band energies (24 atoms, 24 k-points, bands at 4 k-points, spin-polarised): 42 min on 16 vCPUs (Intel Xeon).", "PBEsol+U single point, 2 runs (24 atoms, 9 k-points, spin-polarised): 20 to 46 s each on 4 vCPUs (Intel Xeon).", "PBEsol+U search for the lowest filling of the orbitals (24 atoms, 9 k-points, spin-polarised, light settings): 2.7 min on 4 vCPUs (Intel Xeon).", "HSE06 single point (24 atoms, 24 k-points, spin-polarised): 9.3 min on 16 vCPUs (AMD EPYC).", "r²SCAN single point with independent-particle optics, 2 runs (24 atoms, 144 k-points, spin-polarised): 41 s (1 k-point for the optics, 134 empty bands) and 36 min (182 empty bands, k·p interpolation between the k-points) on 16 vCPUs.", "Together these used 24 vCPU-hours."]}}